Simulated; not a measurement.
{"formula": "AgCrHfSe4", "space_group": "Imma", "property": "relaxed structure and formation energy", "method": {"name": "r²SCAN", "program": "dft", "known_error": "On compounds other than oxides and halides in our tests, it missed measured formation enthalpies by 0.06 eV per atom and volumes by 1.6% on average. Its competing phases and elements may have used one too. Put on one zero, their energies agreed within 0.13 meV per atom in nine of ten, but about one magnetic run in fifty ended in another state."}, "notes": ["A learned potential took the relaxation's first steps, and DFT finished it. No distortion of lower symmetry was looked for, except any that an order of spins or orbitals brings, so the crystal may be unstable against one.", "The values with spin–orbit coupling rest on a further run, with no atom moved and the spins started along c. All the others leave it out.", "The hull is built from a list of measured and predicted phases of these elements, in the same method. Most of those were relaxed by a learned potential and then loosely by DFT, which in a few left the potential's cell as it was.", "In our tests the cohesive energies of 22 transition metals missed by 0.4 eV per atom on average, and a compound carries its elements' errors in proportion.", "A label such as Se1 counts that element's sites, in the structure's order.", "Our list of phases has no other structure of this formula, so none was compared.", "Its gap is called direct or indirect in the zone of the magnetic cell, which is twice as large as the crystal's primitive cell and folds its bands.", "With spin–orbit coupling a gap in r²SCAN is usually too narrow, so it needn't be nearer the real one than the gap without.", "r²SCAN can choose the wrong magnetic order, or give one to a crystal that really has none."], "caution": "Some of these results are doubtful; see the notes after them.", "structure": {"cell": {"a": 7.758, "b": 7.788, "c": 10.927}, "sites": [["Ag", "4e", 0, 0.25, 0.6349], ["Cr", "4c", 0.25, 0.25, 0.25], ["Hf", "4a", 0, 0, 0], ["Se", "8h", 0, 0.0323, 0.2433], ["Se", "8i", 0.2365, 0.25, 0.0128]], "relaxed_in": "r²SCAN", "before_relaxation": {"source": "a calculated one, made by putting other elements into a structure from the Materials Project or the Crystallography Open Database and relaxing it with the learned potential PET-OMat", "space_group": "Imma", "cell": {"a": 7.802, "b": 7.802, "c": 10.952}, "sites": [["Ag", "4e", 0, 0.25, 0.6352], ["Cr", "4c", 0.25, 0.25, 0.25], ["Hf", "4a", 0, 0, 0], ["Se", "8h", 0, 0.034, 0.2441], ["Se", "8i", 0.2363, 0.25, 0.0127]]}}, "values": {"formation_energy_eV_per_atom": -0.987, "energy_above_hull_meV_per_atom": 10, "cohesive_energy_eV_per_atom": 4.25, "band_gap_eV": 0.78, "gap_is_direct": true, "least_direct_gap_eV": 0.78, "density_g_per_cm3": 6.58, "volume_Å3_per_atom": 23.58, "magnetic_order": "antiferromagnetic", "kind_of_order_is_decided_in_this_method": true, "net_moment_μB_per_formula_unit": 0.0, "formation_energy_with_spin_orbit_eV_per_atom": -0.985, "band_gap_with_spin_orbit_eV": 0.66, "dimensions_of_bonding": 3, "is_polar": false, "nearest_neighbours_Å": {"Ag–Se": 2.57, "Cr–Se": 2.58, "Hf–Se": 2.67}, "neighbours": {"Ag": "4 Se (2 at 2.57 and 2 at 2.60 Å) [AgSe₄ tetrahedron, angles 103 to 118°]", "Cr": "6 Se (4 at 2.58 and 2 at 2.59 Å) [CrSe₆ octahedron, angles 82 to 98°]", "Hf": "6 Se (2 at 2.67 and 4 at 2.68 Å) [HfSe₆ octahedron, angles 83 to 97°]", "Se1": "1 Ag at 2.57 Å, 2 Cr at 2.58 Å and 1 Hf at 2.67 Å", "Se2": "1 Cr at 2.59 Å, 1 Ag at 2.60 Å and 2 Hf at 2.68 Å"}, "shortest_distances_of_other_pairs_Å": {"Cr–Hf": 3.87, "Cr–Cr": 3.88, "Hf–Hf": 3.89}, "lowest_mixture_of_other_formulas": [{"formula": "AgCrSe2", "space_group": "R3m", "share_of_atoms": 0.571, "formation_energy_eV_per_atom": -0.58, "structure_is_from": "the Materials Project"}, {"formula": "HfSe2", "space_group": "P-3m1", "share_of_atoms": 0.429, "formation_energy_eV_per_atom": -1.554, "structure_is_from": "the Materials Project"}], "energy_above_that_mixture_meV_per_atom": 10}, "notes_on_the_results": {"notes": ["Through its 4 Se, Ag shares corners with 6 Cr and 6 Hf. Through its 6 Se, Cr shares edges with 2 Cr and 4 Hf, and corners with 6 Ag. Through its 6 Se, Hf shares edges with 4 Cr and 2 Hf, and corners with 6 Ag.", "The formation energy is relative to fcc Ag, antiferromagnetic bcc Cr, hcp Hf and trigonal Se.", "Its band edges weren't searched for again with spin–orbit coupling, so its gap with that may be too wide.", "Without a U, the gap in r²SCAN of a compound with moments on an open d shell can be several times too narrow."]}, "run_times": {"relaxation_and_ground_state": ["The learned potential PET-OMat, first guess at the structure, which DFT may not use (14 atoms): 9 s on 4 vCPUs (AMD EPYC).", "r²SCAN single point, 4 runs (14 atoms): from 18 s (4×4×4 k-mesh, light settings) to 30 s (4×4×4 k-mesh, spin-polarised, light settings) on 4 vCPUs (AMD EPYC), summing to 1.7 min.", "r²SCAN single point, 9 runs (spin-polarised): from 11 s (14 atoms, 128 k-points) to 46 s (28 atoms, 64 k-points) on 16 vCPUs (AMD EPYC), summing to 3.5 min.", "r²SCAN relaxation (14 atoms, 4×4×4 k-mesh, spin-polarised, 5 steps): 25 s on 16 vCPUs (AMD EPYC).", "r²SCAN single point with band energies, 3 runs (28 atoms, spin-polarised): from 36 s (24 k-points, bands at 11 k-points) to 2.1 min (64 k-points, bands at 72 k-points) on 16 vCPUs (AMD EPYC), summing to 3.6 min.", "r²SCAN+SOC single point with band energies (28 atoms, 24 k-points, bands at 11 k-points): 14 min on 16 vCPUs (AMD EPYC).", "Together these used 5.9 vCPU-hours."]}}